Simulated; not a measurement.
{"formula": "RbHfH2Cl8", "space_group": "P-1", "property": "band gap", "method": {"name": "HSE06, without phonons or spin–orbit coupling, but for the values that name the coupling", "program": "dft", "known_error": "We have no test on such magnets, and in our tests on 44 magnetic insulators of 3d metals HSE06 missed the measured gap by 0.7 eV on average."}, "notes": ["The least direct gap is taken within one spin.", "HSE06's band edges were sought on its k-mesh, at points where the ground state's bands lie at or near their edges, and where its own levels pointed to a narrower gap. So a place that symmetry doesn't fix is usually taken from those bands, and is only rough.", "That is with the moments along c, and is only an estimate, since a magnet's band edges may be other states in the two methods.", "Coordinates of k are in the reciprocal axes of the conventional cell.", "The remaining notes are on the crystal's structure and ground state.", "r²SCAN+rVV10 can choose the wrong magnetic order, or give one to a crystal that really has none."], "caution": "The crystal's structure or ground state is in some doubt; see the notes after the results.", "values": {"band_gap_eV": 1.85, "gap_type": "between opposite spins", "valence_top_at": "Γ", "conduction_bottom_at": "zone-boundary point k = (0.5, 0.5, 0.5)", "least_direct_gap_eV": 1.96, "least_direct_gap_at": "near k = (0.45, 0.15, −0.26)", "band_gap_with_spin_orbit_eV": 1.84, "sizes_of_the_largest_moments_within_atomic_spheres_μB": {"Cl": 0.38}}, "structure": {"cell": {"a": 6.201, "b": 7.184, "c": 8.762, "alpha": 67.75, "beta": 68.75, "gamma": 72.67}, "sites": [["Rb", "1a", 0, 0, 0], ["Hf", "1g", 0, 0.5, 0.5], ["H", "2i", 0.3175, 0.0702, 0.3306], ["Cl", "2i", 0.2441, 0.5472, 0.2077], ["Cl", "2i", 0.175, 0.1354, 0.5691], ["Cl", "2i", 0.2953, 0.5676, 0.5966], ["Cl", "2i", 0.3998, 0.0301, 0.1837]], "relaxed_in": "r²SCAN+rVV10", "starting_structure": "a calculated one from the Alexandria database"}, "ground_state": {"method": "r²SCAN+rVV10", "program": "dft", "energy_above_hull_meV_per_atom": 92, "band_gap_eV": 0.98, "band_gap_with_spin_orbit_eV": 0.97, "magnetic_order": "ferromagnetic", "kind_of_order_is_decided_in_this_method": false}, "notes_on_the_results": {"notes": ["The valence top is in the majority spin, and the conduction bottom in the other.", "The gap with spin–orbit coupling is HSE06's, less the 0.01 eV that the coupling takes from the gap in r²SCAN+rVV10 on this structure.", "The remaining notes are on the crystal's structure and ground state.", "The crystal's relaxation moved far from the starting structure.", "The magnetic order is undecided, since the lowest states are too close to rank with confidence."]}, "run_times": {"this_property": ["HSE06 single point with band energies (12 atoms, 24 k-points, bands at 6 k-points, spin-polarised): 59 s on 16 vCPUs (Intel Xeon)."]}}